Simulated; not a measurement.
{"formula": "AgMgCr2O8", "space_group": "C2/m", "property": "effective masses", "method": {"name": "r²SCAN without spin–orbit coupling or phonons, as the bare bands' conductivity masses, averaged over each edge's carriers at 300 K", "program": "The DFT code and BoltzTraP2 26.3.1"}, "notes": ["A carrier's mass is the harmonic mean over directions.", "The distance to the next band is the least at one k-point, among the states within 0.1 eV of the edge.", "The moments are held in their order, which a real crystal may have lost at 300 K. Another order, even of nearly the same energy, can halve or double a heavy mass.", "The remaining notes are on the crystal's structure and ground state.", "r²SCAN can choose the wrong magnetic order, or give one to a crystal that really has none."], "caution": "Some of these results are doubtful; see the notes after them.", "structure": {"cell": {"a": 8.795, "b": 5.545, "c": 6.385, "beta": 92.53}, "sites": [["Ag", "2a", 0, 0, 0], ["Mg", "2c", 0, 0, 0.5], ["Cr", "4i", 0.3612, 0, 0.7549], ["O", "4i", 0.2327, 0, 0.5672], ["O", "4i", 0.2823, 0, 0.9737], ["O", "8j", 0.03, 0.2486, 0.2605]], "relaxed_in": "r²SCAN", "starting_structure": "a calculated one from the Alexandria database"}, "values": {"electron_mass_mₑ": 14, "electron_masses_by_direction_mₑ": {"along b": 9.6, "at 7° from [10−1]": 11, "at 11° from [101]": 44}, "electron_density_of_states_mass_mₑ": 8.5, "effective_density_of_conduction_states_at_300_K_per_cm3": 6.2e+20, "distance_to_the_next_conduction_band_of_its_spin_eV": 1.38, "hole_mass_mₑ": 9.9, "hole_masses_by_direction_mₑ": {"at 6° from the normal to the bc plane": 5.1, "at 6° from c": 12, "along b": 38}, "hole_density_of_states_mass_mₑ": 13, "effective_density_of_valence_states_at_300_K_per_cm3": 1.2e+21, "distance_to_the_next_valence_band_of_its_spin_eV": 0.18}, "ground_state": {"method": "r²SCAN", "program": "dft", "energy_above_hull_meV_per_atom": 24, "magnetic_order": "antiferromagnetic"}, "notes_on_the_results": {"notes": ["The gap of these bands, 0.70 eV, is well under HSE06's, 1.91, so their edges may be other states than the real ones, or have other shapes.", "The magnetic cell is twice as large as the crystal's primitive cell. That folds the bands, so the next band can be the same one, brought from another wavevector.", "The remaining notes are on the crystal's structure and ground state.", "The crystal's relaxation began in space group P-3m1 with 12 atoms in the primitive cell, and didn't keep that symmetry.", "Without a U, the gap in r²SCAN of a compound with moments on an open d shell can be several times too narrow."], "on_the_method": {"known_error": "We have no test on magnets or on bands as narrow as its electrons' and holes', whose masses depend strongly on the functional, and whose real carriers often hop as small polarons."}}, "run_times": {"this_property": ["r²SCAN single point with band energies, 4 runs (24 atoms, 135 k-points, spin-polarised): from 22 s (bands at 57 k-points) to 80 s (bands at 320 k-points) on 16 vCPUs (AMD EPYC), summing to 3.5 min.", "BoltzTraP2, band interpolation and Boltzmann transport (24 atoms, 6 bands, 305 irreducible k-points): 3 s on 4 vCPUs (AMD EPYC).", "Together these used 57 vCPU-minutes."]}}